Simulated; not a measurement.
{"material": "Hf₃Si₂ on AlGaAs₂(110)", "family": "semiconductors under one contact", "design": {"semiconductor": "AlGaAs2", "face": "(110)", "contact": "Hf3Si2"}, "name": "Hf₃Si₂ on AlGaAs₂(110)", "semiconductor": "AlGaAs2", "semiconductor_face": "(110)", "contact": "Hf3Si2", "contact_structure": "U₃Si₂ type", "contact_space_group": "P4/mbm", "spin": "none, so any magnetic order is left out", "terminating_element": null, "segregated_element": null, "method": "Periodic cells of alternating semiconductor and contact, each with two interfaces and its own orientation of the contact, which takes the strain. The learned potential PET-MAD chose each cell's endings and arrangement. Our DFT code then relaxed all but the semiconductor's middle in r²SCAN (PAW, 480 eV). A barrier joins r²SCAN's Fermi level to the bulk's HSE06 band edges through the electrostatic potential in that middle, with spin–orbit coupling in the valence edge. It and the interface energy are means of the cell's two interfaces. The interface energy is against the bulk semiconductor and the strained contact, whose strain energy is the learned potential's, at the chemical potentials given, which are in the middle of any range that is left free, and against the pure element for any added atoms. That with no reservoir has each cell at the potentials that favour it least, of those that the two crystals allow with the difference between the two mixed elements held as given. A relaxation has settled once its forces are under 0.12 eV/Å and the next step promises under 0.03 eV, or once they are under 0.35 eV/Å and two steps have gained under 0.03 eV.", "check_against_measurements": {"summary": "The calculated electron barriers were compared with 84 published values, for cleanly laid metals and a few silicides on 16 semiconductors, and their difference between two semiconductors under one contact was 0.42 eV off (root mean square), or 0.38 eV without two partly finished cases. Diamond, SiC, GaN and ZnO were then set aside, as their barriers had been 0.6 to 1.2 eV off in separate checks of changing the contact, and on the other eleven it was 0.30 eV off, against 0.58 eV for predicting none, with barriers that were 0.16 eV too low on average, and nearly 0.4 eV on ZnS, ZnTe and CdTe. The difference between two contacts on one III–V crystal was worse than predicting none, and so was that between two nitrides or other such compounds on Si or Ge. On Ge, counting a later comparison, six of the seven contacts that were calculated under 0.35 eV measure 0.49 to 0.60. The ordered alloys, InAs, GaSb, AlSb, AlP, BP, BAs, BeTe, CdSe, the polar faces of CdS, compound contacts on any of these but Si and Ge, hole barriers, interface energies and the effect of changing the face are unchecked.", "properties": {"electron barrier": {"bar": "missed, with an error in a change of 0.42 eV, against a bar of 0.40 and 1.50 for predicting no change, once two partly finished cases are counted", "least_change_taken_as_resolved": "0.45 eV"}}, "failed": {"a barrier's change between two contacts on one III–V crystal": "an error in a change of 0.22 eV, against a bar of 0.40 and 0.17 for predicting no change", "a barrier's change between two nitrides or other such compounds on Si or Ge": "an error in a change of 0.36 eV, against a bar of 0.40 and 0.26 for predicting no change"}}, "notes": ["with one cell, the barrier is that of the arrangement found, and another search could give a different one", "arsenic's chemical potential is against its layers as r²SCAN relaxed them, which lie much further apart than in grey arsenic", "every interface is clean and at 0 K; the search lets the outer 3 to 4 Å of each crystal mix, which for a reactive metal can take up most or all of the contact, as that may be only 11 Å thick", "the search is short and can miss the lowest arrangement, and the barriers have no image lowering or band bending", "the k-mesh is shifted to leave out the zone's centre, so states at a band's very edge aren't sampled; a negative barrier means that the Fermi level lies in the band, and its size is rough", "VASP supplied the band edges' small steps from the k-mesh to the true extrema, and the spin–orbit shift", "the two mixed elements' chemical potentials differ as the energies of formation of AlAs and GaAs do, or as nearly as the contact allows", "AlGaAs₂ is an ordered crystal, which stands for the alloy with equal parts", "a parent compound's calculated gap is 0.2 to 0.4 eV too narrow, so this crystal's is probably narrower than the real alloy's"], "electron_barrier_eV": 0.84, "hole_barrier_eV": 0.9, "hse06_band_gap_eV": 1.74, "interface_energy_J_per_m2": 0.94, "interface_energy_with_no_reservoir_J_per_m2": 1.27, "values_are": "means over the cells", "cells_without_a_result": 0, "barrier_standard_error_eV": 0.14, "barrier_standard_error_is": "from the 0.14 eV by which such a contact's cells usually scatter", "chemical_potentials_against_the_elements_eV": {"Al": -0.79, "Ga": -0.45, "As": -0.45, "Hf": -0.7, "Si": -1.05}, "cells": [{"contact_face": "(110)", "contact_strains_percent": [-0.8, -5.1], "area_angstrom2": 68.3, "formula": "Al21As45Ga24Hf28Si16", "electron_barrier_eV": 0.84, "hole_barrier_eV": 0.9, "interface_energy_J_per_m2": 0.94, "k_mesh": [4, 4, 1], "largest_force_eV_per_angstrom": 0.056, "relaxation_settled": true, "thickest_mixed_layer_angstrom": 1.1, "contact_atoms": 44, "contact_atoms_over_3.6_angstrom_from_the_semiconductors": 21, "structure_from_the_learned_potential": {"lattice_angstrom": [[4.015, 5.667, 0.0], [-8.029, 5.667, 0.0], [3.541, -2.867, 41.26]], "species": ["Si", "Hf", "Hf", "Si", "Hf", "Si", "Si", "Hf", "Si", "Si", "Hf", "Hf", "Ga", "Hf", "Hf", "Hf", "Ga", "Hf", "As", "Ga", "As", "As", "As", "As", "Al", "Al", "As", "Al", "As", "Ga", "Ga", "As", "As", "Ga", "Al", "Al", "Al", "As", "As", "As", "Ga", "As", "Ga", "As", "Ga", "As", "Al", "Al", "Al", "As", "As", "As", "Ga", "As", "Ga", "As", "Ga", "As", "Al", "Al", "Al", "As", "As", "As", "Ga", "As", "Ga", "As", "Ga", "As", "Al", "Al", "Al", "As", "As", "As", "Ga", "As", "Ga", "As", "Ga", "As", "As", "As", "As", "Al", "Al", "Al", "Ga", "Ga", "As", "As", "Ga", "As", "As", "Al", "Al", "As", "Al", "As", "As", "As", "Ga", "As", "Ga", "Hf", "Hf", "Hf", "Hf", "Ga", "Hf", "Hf", "Si", "Si", "Hf", "Si", "Si", "Hf", "Si", "Hf", "Hf", "Si", "Si", "Si", "Hf", "Hf", "Hf", "Hf", "Hf", "Hf", "Hf", "Hf", "Si", "Si"], "cartesian_positions_angstrom": [[-4.64, 5.023, -18.211], [-0.022, 3.95, -18.092], [-5.289, 7.642, -18.101], [-2.684, 3.625, -18.087], [1.973, 6.719, -17.992], [-2.664, 7.914, -18.025], [-0.659, 6.528, -18.002], [-3.272, 10.469, -17.96], [0.331, 1.601, -16.888], [2.403, 4.369, -16.603], [-2.684, 5.757, -16.424], [-0.688, 8.669, -16.361], [-5.455, 5.784, -15.899], [-1.615, 2.973, -15.604], [-3.95, 8.33, -15.319], [0.305, 5.743, -15.246], [1.026, 3.087, -14.872], [3.869, 5.786, -14.726], [-1.723, 7.262, -14.252], [-3.478, 4.709, -14.129], [-5.794, 6.987, -13.694], [1.89, 7.002, -13.626], [-4.005, 9.971, -12.329], [-0.025, 4.391, -12.284], [-2.062, 8.472, -12.087], [-6.054, 8.66, -11.897], [-4.039, 4.181, -11.881], [-1.933, 2.902, -11.81], [-2.009, 7.092, -10.072], [0.004, 5.661, -10.139], [-3.971, 11.303, -10.124], [-6.038, 7.128, -9.996], [2.049, 7.031, -9.952], [-4.032, 5.735, -9.981], [-2.006, 8.493, -8.037], [-1.99, 2.839, -8.0], [-6.039, 8.527, -7.996], [-4.004, 9.904, -8.076], [-0.008, 4.273, -8.071], [-4.014, 4.239, -8.03], [-4.015, 5.667, -6.022], [-2.007, 7.089, -6.022], [4.015, 5.667, -6.022], [-6.022, 7.089, -6.022], [0.0, 5.667, -6.022], [-2.007, 1.422, -6.022], [-2.007, 8.5, -4.015], [2.007, 2.833, -4.015], [-2.007, 2.833, -4.015], [-4.015, 4.245, -4.015], [-4.015, 9.911, -4.015], [0.0, 4.245, -4.015], [-4.015, 5.667, -2.007], [-2.007, 7.089, -2.007], [4.015, 5.667, -2.007], [-6.022, 7.089, -2.007], [0.0, 5.667, -2.007], [-2.007, 1.422, -2.007], [-2.007, 8.5, 0.0], [-6.022, 8.5, 0.0], [-2.007, 2.833, 0.0], [-4.015, 4.245, 0.0], [-4.015, 9.911, 0.0], [0.0, 4.245, 0.0], [-4.015, 5.667, 2.007], [-2.007, 7.089, 2.007], [4.015, 5.667, 2.007], [-6.022, 7.089, 2.007], [0.0, 5.667, 2.007], [-2.007, 1.422, 2.007], [-2.007, 8.5, 4.015], [-6.022, 8.5, 4.015], [-2.007, 2.833, 4.015], [-4.015, 4.245, 4.015], [-4.015, 9.911, 4.015], [0.0, 4.245, 4.015], [-4.015, 5.667, 6.022], [-2.007, 7.089, 6.022], [4.015, 5.667, 6.022], [-6.022, 7.089, 6.022], [0.0, 5.667, 6.022], [-2.007, 1.422, 6.022], [-4.002, 9.888, 8.023], [-4.028, 4.227, 8.017], [-0.01, 4.278, 8.111], [-6.039, 8.532, 7.981], [-2.004, 2.842, 8.013], [-2.006, 8.464, 8.052], [-4.063, 5.682, 9.984], [-3.981, 11.32, 10.01], [-6.049, 7.118, 9.954], [2.055, 7.077, 10.006], [0.018, 5.698, 10.181], [-2.04, 7.056, 10.109], [-4.052, 4.108, 11.879], [-6.044, 8.656, 11.84], [-1.906, 2.938, 11.889], [-4.04, 10.013, 12.08], [-2.137, 8.448, 12.122], [0.013, 4.408, 12.419], [-5.628, 7.182, 13.698], [1.995, 7.267, 13.89], [-4.015, 5.118, 14.028], [-2.036, 7.131, 14.3], [3.391, 5.367, 14.42], [0.494, 2.861, 14.895], [0.128, 5.943, 15.37], [-4.111, 8.548, 15.54], [-6.198, 5.69, 15.748], [-2.286, 2.924, 15.962], [-1.078, 8.605, 16.464], [-3.085, 5.678, 16.503], [1.917, 4.383, 16.673], [-0.157, 1.346, 16.935], [-0.489, 3.874, 18.044], [-1.094, 6.448, 18.104], [-3.105, 7.829, 18.113], [-5.766, 7.628, 18.1], [-5.11, 5.039, 18.197], [-3.756, 10.395, 18.225], [1.509, 6.694, 18.221], [-3.147, 3.637, 18.308], [-0.095, 1.522, 19.4], [1.851, 4.298, 19.38], [-3.112, 5.76, 19.931], [-1.138, 8.556, 19.904], [-2.123, 2.909, 20.679], [-0.119, 5.737, 20.682], [-6.137, 5.745, 20.685], [-4.136, 8.566, 20.689], [0.908, 2.917, 21.47], [2.884, 5.716, 21.416], [-4.158, 4.301, 21.95], [-2.094, 7.174, 21.988]]}, "structure_relaxed_in_r2scan": {"lattice_angstrom": [[4.015, 5.667, 0.0], [-8.029, 5.667, 0.0], [3.569, -2.849, 41.296]], "species": ["Si", "Hf", "Hf", "Si", "Hf", "Si", "Si", "Hf", "Si", "Si", "Hf", "Hf", "Ga", "Hf", "Hf", "Hf", "Ga", "Hf", "As", "Ga", "As", "As", "As", "As", "Al", "Al", "As", "Al", "As", "Ga", "Ga", "As", "As", "Ga", "Al", "Al", "Al", "As", "As", "As", "Ga", "As", "Ga", "As", "Ga", "As", "Al", "Al", "Al", "As", "As", "As", "Ga", "As", "Ga", "As", "Ga", "As", "Al", "Al", "Al", "As", "As", "As", "Ga", "As", "Ga", "As", "Ga", "As", "Al", "Al", "Al", "As", "As", "As", "Ga", "As", "Ga", "As", "Ga", "As", "As", "As", "As", "Al", "Al", "Al", "Ga", "Ga", "As", "As", "Ga", "As", "As", "Al", "Al", "As", "Al", "As", "As", "As", "Ga", "As", "Ga", "Hf", "Hf", "Hf", "Hf", "Ga", "Hf", "Hf", "Si", "Si", "Hf", "Si", "Si", "Hf", "Si", "Hf", "Hf", "Si", "Si", "Si", "Hf", "Hf", "Hf", "Hf", "Hf", "Hf", "Hf", "Hf", "Si", "Si"], "cartesian_positions_angstrom": [[-4.638, 4.999, -18.196], [-0.029, 3.922, -18.068], [-5.305, 7.608, -18.077], [-2.678, 3.595, -18.094], [1.957, 6.7, -18.01], [-2.675, 7.886, -18.035], [-0.67, 6.5, -18.012], [-3.25, 10.439, -17.964], [0.266, 1.556, -16.922], [2.436, 4.394, -16.647], [-2.698, 5.717, -16.431], [-0.694, 8.626, -16.343], [-5.436, 5.691, -15.869], [-1.651, 2.92, -15.594], [-3.946, 8.31, -15.334], [0.31, 5.754, -15.275], [1.053, 3.071, -15.102], [3.88, 5.766, -14.73], [-1.745, 7.254, -14.231], [-3.438, 4.817, -14.107], [-5.866, 7.051, -13.736], [1.922, 6.954, -13.58], [-4.004, 9.98, -12.289], [-0.03, 4.387, -12.278], [-2.054, 8.491, -12.078], [-6.069, 8.676, -11.9], [-4.015, 4.193, -11.88], [-1.915, 2.898, -11.803], [-1.993, 7.104, -10.058], [0.007, 5.659, -10.152], [-3.975, 11.309, -10.113], [-6.034, 7.133, -9.995], [2.044, 7.036, -9.935], [-4.02, 5.752, -9.985], [-2.0, 8.503, -8.033], [-1.984, 2.844, -7.996], [-6.038, 8.531, -7.998], [-4.002, 9.914, -8.06], [-0.005, 4.284, -8.066], [-4.007, 4.255, -8.032], [-4.015, 5.667, -6.022], [-2.007, 7.089, -6.022], [4.015, 5.667, -6.022], [-6.022, 7.089, -6.022], [0.0, 5.667, -6.022], [-2.007, 1.422, -6.022], [-2.007, 8.5, -4.015], [2.007, 2.833, -4.015], [-2.007, 2.833, -4.015], [-4.015, 4.245, -4.015], [-4.015, 9.911, -4.015], [0.0, 4.245, -4.015], [-4.015, 5.667, -2.007], [-2.007, 7.089, -2.007], [4.015, 5.667, -2.007], [-6.022, 7.089, -2.007], [0.0, 5.667, -2.007], [-2.007, 1.422, -2.007], [-2.007, 8.5, 0.0], [-6.022, 8.5, 0.0], [-2.007, 2.833, 0.0], [-4.015, 4.245, 0.0], [-4.015, 9.911, 0.0], [0.0, 4.245, 0.0], [-4.015, 5.667, 2.007], [-2.007, 7.089, 2.007], [4.015, 5.667, 2.007], [-6.022, 7.089, 2.007], [0.0, 5.667, 2.007], [-2.007, 1.422, 2.007], [-2.007, 8.5, 4.015], [-6.022, 8.5, 4.015], [-2.007, 2.833, 4.015], [-4.015, 4.245, 4.015], [-4.015, 9.911, 4.015], [0.0, 4.245, 4.015], [-4.015, 5.667, 6.022], [-2.007, 7.089, 6.022], [4.015, 5.667, 6.022], [-6.022, 7.089, 6.022], [0.0, 5.667, 6.022], [-2.007, 1.422, 6.022], [-4.019, 9.897, 7.992], [-4.038, 4.248, 8.029], [-0.015, 4.288, 8.096], [-6.05, 8.531, 7.979], [-2.015, 2.852, 8.018], [-2.018, 8.477, 8.052], [-4.075, 5.684, 10.02], [-4.02, 11.348, 9.951], [-6.072, 7.116, 9.943], [2.022, 7.104, 10.012], [0.003, 5.691, 10.18], [-2.044, 7.06, 10.092], [-4.054, 4.13, 11.934], [-6.137, 8.669, 11.824], [-1.913, 2.924, 11.954], [-4.068, 9.954, 11.934], [-2.127, 8.443, 12.122], [-0.03, 4.452, 12.395], [-5.71, 7.195, 13.66], [2.122, 7.179, 13.925], [-4.051, 5.2, 14.074], [-2.023, 7.158, 14.318], [3.681, 5.333, 14.2], [0.48, 2.844, 14.981], [0.149, 5.955, 15.378], [-4.131, 8.504, 15.57], [-6.174, 5.727, 15.822], [-2.311, 2.939, 15.926], [-1.062, 8.6, 16.495], [-3.056, 5.654, 16.528], [1.919, 4.373, 16.746], [-0.135, 1.316, 16.995], [-0.497, 3.864, 18.086], [-1.08, 6.445, 18.161], [-3.094, 7.816, 18.151], [-5.757, 7.622, 18.144], [-5.094, 5.033, 18.244], [-3.742, 10.378, 18.245], [1.517, 6.708, 18.243], [-3.141, 3.636, 18.336], [-0.074, 1.508, 19.438], [1.86, 4.302, 19.388], [-3.1, 5.76, 19.965], [-1.131, 8.562, 19.935], [-2.098, 2.906, 20.712], [-0.098, 5.733, 20.708], [-6.116, 5.736, 20.725], [-4.116, 8.557, 20.724], [0.926, 2.905, 21.517], [2.904, 5.707, 21.449], [-4.137, 4.305, 21.975], [-2.077, 7.154, 22.041]]}}], "notes_on_the_results": {"notes": ["the search could add or remove atoms at the chemical potentials given, as if from a reservoir, and the interface energy includes what that gained; had the two crystals been their only source, with pure elements left over or the alloy's proportions shifted, the same cells would give 1.27 J/m², or less if those elements reacted in turn"]}, "run_times": ["structure search with the learned potential PET-MAD (134 atoms): 657 s on 16 vCPUs (AMD EPYC).", "r²SCAN relaxation in our DFT code (134 atoms): 214 s on 16 vCPUs (AMD EPYC).", "r²SCAN single point in our DFT code (134 atoms): 1,485 s on 16 vCPUs (AMD EPYC)."]}